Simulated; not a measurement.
{"formula": "Sn3N4", "space_group": "Fd-3m", "property": "point defect", "of": {"defect": "Nb on Sn's site", "site": ["Sn", "8a", 0.125, 0.125, 0.125]}, "method": {"name": "r²SCAN supercell at one k-point, searched from several starting structures in PBEsol, relaxed in VASP, given its energies by single points in our DFT code, corrected for its size, and set against HSE06's band edges", "program": "VASP 6.6.1 for the supercells' structures, with our DFT code for their energies, our DFT code for the band edges and the permittivity, and pydefect 0.10.1 for the correction", "known_error": "Twenty donors' levels were 0.15 eV from measured ones on average, but the seven deeper than 0.1 eV were 0.4 off and the worst 1.4; formation energies were 0.5 eV off for Schottky and Frenkel pairs, nearly all in halides, and a like calculation of neutral oxygen vacancies was 0.8 eV off. All those tests but the oxygen vacancies' had VASP's energies for the supercells, and not our DFT code's. The cells weren't relaxed again in our DFT code, which would usually change the energies only slightly."}, "notes": ["Only the nearest neighbours are listed, so longer bonds may be left out."], "caution": "Some of these results are doubtful; see the notes after them.", "structure": {"origin_choice": 2, "cell": {"a": 9.037}, "sites": [["Sn", "8a", 0.125, 0.125, 0.125], ["Sn", "16d", 0.5, 0.5, 0.5], ["N", "32e", 0.259, 0.259, 0.259]], "relaxed_in": "r²SCAN", "starting_structure": "a calculated one from the Materials Project"}, "values": {"host_band_gap_eV": 1.64, "stable_charges": [1, 0], "further_charges_may_be_stable": true, "transition_levels": [{"charges": "+1/0", "above_valence_band_eV": 1.63, "below_conduction_band_eV": 0.01, "kind": "shallow donor"}], "formation_energy_with_fermi_level_at_valence_band_top_eV": {"+1": -1.54, "0": 0.08}, "formation_energy_with_fermi_level_in_mid_gap_eV": -0.73, "growth_for_these_energies": {"chemical_potentials_from_elements_at_0_K_eV": {"Nb": -2.87, "Sn": 0.0}, "in_equilibrium_with": ["the phases into which the crystal would decompose, in its place", "elemental Sn", "solid Nb₃N₅ from the Materials Project"]}}, "ground_state": {"method": "r²SCAN", "program": "our DFT code", "energy_above_hull_meV_per_atom": 89, "magnetic_order": "none"}, "notes_on_the_results": {"notes": ["Charges from +1 to −1 were calculated, in a supercell of 84 atoms whose images lie 11.1 Å apart. There, at one mean-value k-point, away from Γ, VASP relaxed ten defect structures with PBEsol, and then, with r²SCAN, the best at each charge that the defect held. A relaxation stops, often at its first step in the second functional, once it is predicted to gain under 4 meV more in the first or 8 meV in the second, and that gain is counted. One that runs out of steps may have up to 50 meV left. The size correction (after Kumagai and Oba) uses a static permittivity of 15.4. Of two sites it is on the one that is lowest at a charge of +1, by 0.73 eV in PBEsol. Its other charges were started only there, and on another site its levels may differ.", "Aligned by the mean electrostatic potential, HSE06's valence-band top lies 0.55 eV below r²SCAN's, and its conduction-band bottom 0.13 eV above r²SCAN's, whose gap is 0.96 eV with the supercell's settings. These values leave out spin–orbit coupling, which hardly changes the ground state's gap. Unless it is said below, a deep level stays put while those edges move, so its depth changes by that edge's shift.", "The formation energies and levels are from single points in our DFT code with r²SCAN, at the same k-point, on the structures that VASP relaxed: the perfect cell's and the defect's at a charge of +1. The elements' energies are our DFT code's too, as the chemical potentials are. The structures, the spins, the orbitals that decide which states count and the band masses are VASP's. So are r²SCAN's own gap and band edges above.", "The level (+1/0) is shallow: no deeper state of its electron was found by a search that began in PBEsol, and a hydrogen-like model with a calculated band mass of 0.13 free-electron masses binds it by under 0.01 eV.", "At a charge of +1, it has 4 N at 2.00 Å, where Sn had 4 N at 2.10 Å.", "By these energies the crystal can't form from N₂ at 1000 K and 1 bar (−1.03 eV for N), so, of the growths that its competing phases allow, the one that needs the least of that gas is taken, whether or not it is the best. These energies put the crystal 80 meV per atom above its competing phases of other formulas, so it is taken as level with them, which narrows the chemical potentials' range or fixes them.", "Where Nb has a partly filled d or f shell, its levels are less sure, since r²SCAN misplaces such a shell. At a charge of −1 the extra electrons spread widely from each of the search's usual starting structures that settled in PBEsol, whose conduction band lies too low. So three distorted starting structures were relaxed again at a k-point where that band lies 0.99 eV higher. None gave a settled structure with those electrons localised in the gap. A DX centre isn't ruled out.", "With the Fermi level less than 1.54 eV above the valence-band top its energy is below zero, so it would form until it had pushed the Fermi level back. No growth is in equilibrium with so unstable a crystal. Its own atoms' chemical potentials are on average 0.08 eV higher than those that are used, and one element's may be many times that, which would shift the formation energies, but not the levels.", "The remaining notes are on the crystal's structure and ground state.", "At its size, the gap in r²SCAN is typically 20 to 40% too narrow, by our tests, and can be under half the real one."]}, "run_times": {"this_property": ["Our DFT code, HSE06 single point with band energies (14 atoms, 5×5×5 k-mesh, bands at 1 k-point): 50 s on 16 vCPUs (AMD EPYC).", "Our DFT code, r²SCAN single point with band energies (14 atoms, 5×5×5 k-mesh, bands at 4 k-points): 6 s on 4 vCPUs (AMD EPYC).", "Our DFT code, r²SCAN DFPT Γ-point phonons, permittivity and Born charges with their ground state (14 atoms, 5×5×5 k-mesh, 7×7×7 k-mesh for the density and further k-points of its own for the field's response): 85 s on 4 vCPUs (AMD EPYC 9R45).", "pydefect, finite-size charge corrections, 10 runs: 2 to 3 s each on 4 vCPUs (Intel Xeon), summing to 22 s.", "Our DFT code, r²SCAN single point, 2 runs (84 atoms, 1 k-point): 73 s and 81 s (charged cell) on 4 vCPUs (Intel Xeon).", "Its runs, timed or not, include those on the perfect crystal, and any on an element, but not those behind its hull of competing phases."]}}